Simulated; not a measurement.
{"formula": "CaCu2O4", "space_group": "I4_1/a", "property": "surface energy and band edges", "of": {"face": "(2 1 1)", "terminations": ["Cu, with O at 0.57 Å beneath it as cut", "O, with CaO at 0.34 Å beneath it as cut"]}, "method": {"name": "r²SCAN on a slab", "program": "dft", "known_error": "We haven't tested such a face's values against measurement."}, "notes": ["The surface stress is rough: in our test on one face of a metal, it went from 0.8 to 1.9 N/m with the mesh and the thickness.", "The cut breaks 9.7 Ca–O (2.42 to 2.46 Å) and 6.4 Cu–O (1.83 Å) bonds per nm², for the two new faces together.", "The slab's two sides differ, so its energy and stress are their means, and any pair of numbers is in the order of the terminations.", "The slab is bare and stoichiometric. A learned potential (PET-OMat) chose its cut and starting positions, from which r²SCAN relaxed it, with its middle held. A reconstruction may have been missed.", "The remaining notes are on the crystal's structure and ground state.", "In our tests on oxides and fluorides of Cu or Ag that is beyond divalent, the gap in r²SCAN was typically 45 to 65% narrower than HSE06's, which may itself be too wide."], "caution": "Some of these results are doubtful; see the notes after them.", "structure": {"origin_choice": 2, "cell": {"a": 5.706, "c": 9.391}, "sites": [["Ca", "4a", 0, 0.25, 0.125], ["Cu", "8d", 0, 0, 0.5], ["O", "16f", 0.1423, 0.0246, 0.3257]], "relaxed_in": "r²SCAN", "starting_structure": "a calculated one from the Materials Project", "slab": {"atoms": 112, "thickness_A": 19.7, "surface_cell": {"a": 6.19, "b": 10.17, "gamma": 99.6}}}, "values": {"mean_surface_energy_J_per_m2": 1.42, "ionisation_energy_eV": null, "electron_affinity_eV": null, "mean_tensile_surface_stress_averaged_over_directions_N_per_m": 1.0, "outer_atoms_move_out_from_slab_middle_A": [{"Cu": -0.45}, {"O": -0.12}]}, "ground_state": {"method": "r²SCAN", "program": "dft", "energy_above_hull_meV_per_atom": 0, "magnetic_order": "none"}, "notes_on_the_results": {"notes": ["Once relaxed, the slab seems to have an electric field inside, which tilts its levels from one face to the other. So its levels are unreliable, and aren't given as values.", "Relaxing forms new Cu–O bonds of 1.91 Å in place of severed ones.", "It moves O atoms by up to 1.2 Å, so the values are of a face that has rearranged, and may no longer end as it was cut.", "The slab has no gap, because its faces have states of their own or charge passes between them. Moments or a larger reconstruction could open a gap and lower the energy.", "Another cut of this face, which the learned potential puts about as low or lower, wasn't calculated to the end or failed a check.", "The remaining notes are on the crystal's structure and ground state.", "Learned potentials relaxed some other structures of this formula and put them higher, and DFT didn't calculate them, so one may still be lower."]}, "run_times": {"this_property": ["The learned potential PET-OMat, first guess at the structure, which DFT may not use (14 atoms): 9 s on 4 vCPUs (AMD EPYC).", "The learned potential PET-OMat, screening and relaxations of candidate slabs, 3 runs (at most 128 atoms): from 2.2 min (1 face) to 7.4 min (12 faces) on 16 vCPUs (AMD EPYC), summing to 12 min.", "r²SCAN single point, 30 runs: from 17 s (14 atoms, 210 k-points) to 14 min (140 atoms, 54 k-points, cell with vacuum) on 16 vCPUs, summing to 2.0 h.", "r²SCAN single point (70 atoms, 54 k-points, cell with vacuum): 9 s on one H100 GPU.", "r²SCAN single point, 4 runs: from 19 s (14 atoms, 225 k-points) to 2.9 min (14 atoms, 1,260 k-points) on 4 vCPUs, summing to 4.1 min.", "r²SCAN relaxation in a fixed cell, 10 runs (cell with vacuum): from 64 s (84 atoms, 9 k-points, 7 steps) to 9.9 min (70 atoms, 24 k-points, 7 steps) on 16 vCPUs (AMD EPYC), summing to 43 min.", "HSE06 single point with band energies (14 atoms, 5×5×5 k-mesh, bands at 2 k-points): 44 s on 16 vCPUs (AMD EPYC).", "r²SCAN single point with band energies (14 atoms, 5×5×5 k-mesh, bands at 1 k-point): 9 s on 4 vCPUs (AMD EPYC).", "r²SCAN single point with band energies, 3 runs (140 atoms, cell with vacuum): from 3.6 min (15 k-points, bands at 17 k-points) to 15 min (45 k-points, bands at 17 k-points) on 16 vCPUs (AMD EPYC), summing to 25 min.", "HSE06 single point, unfinished (70 atoms, 8 k-points, cell with vacuum): 5.0 h on 16 vCPUs (AMD EPYC).", "HSE06 single point, 3 runs (84 atoms, cell with vacuum): from 24 min (4 k-points) to 1.7 h (8 k-points) on 32 vCPUs (AMD EPYC), summing to 2.8 h.", "Together these used 225 vCPU-hours and 9 s of an H100.", "These runs were for 8 cuts of its faces together."]}}